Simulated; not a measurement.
{"formula": "C18H32CuN2O8P2", "space_group": "P-1", "property": "band gap and magnetic moments under pressure", "method": {"name": "r²SCAN+rVV10, from cells of slightly less and more volume with the shape and atoms relaxed, at 0 K", "program": "dft", "known_error": "In our tests of r²SCAN on nine mostly stiff crystals without moments, the gap's dE/d ln V was on average 1.0 eV from the measured one and its dE/dP 7 meV per GPa, though a soft crystal's error per GPa can be many times that, and those tests say nothing of a magnet's slopes."}, "notes": ["Its molecules, chains or layers are only weakly bound to one another, so the modulus, and any slope per GPa, is rough.", "The remaining notes are on the crystal's structure and ground state.", "r²SCAN binds monovalent Cu in oxides too weakly against divalent Cu and the metal, by about 0.1 eV for each Cu atom in our test against measurement. So it makes Cu₂O unstable against CuO and Cu, though the real one is stable.", "Without a U, the gap in r²SCAN+rVV10 of a compound with moments on an open d shell can be several times too narrow.", "r²SCAN+rVV10 can choose the wrong magnetic order, or give one to a crystal that really has none."], "caution": "Some of these results are doubtful; see the notes after them.", "structure": {"cell": {"a": 6.625, "b": 9.015, "c": 9.696, "alpha": 79.07, "beta": 83.19, "gamma": 74.16}, "sites": [["N", "2i", 0.1881, 0.9877, 0.8234], ["H", "2i", 0.0251, 0.0739, 0.2769], ["H", "2i", 0.017, 0.493, 0.8003], ["H", "2i", 0.0305, 0.4927, 0.6172], ["H", "2i", 0.0076, 0.2834, 0.0528], ["H", "2i", 0.0858, 0.3136, 0.7353], ["H", "2i", 0.1809, 0.9335, 0.4931], ["H", "2i", 0.1759, 0.7538, 0.3913], ["H", "2i", 0.2472, 0.2473, 0.0105], ["H", "2i", 0.2713, 0.5676, 0.493], ["H", "2i", 0.3324, 0.3303, 0.3896], ["H", "2i", 0.3559, 0.3347, 0.2056], ["H", "2i", 0.3506, 0.9465, 0.3065], ["H", "2i", 0.3597, 0.4612, 0.9375], ["H", "2i", 0.4247, 0.0429, 0.9078], ["H", "2i", 0.448, 0.6568, 0.3787], ["H", "2i", 0.452, 0.6148, 0.7128], ["Cu", "1a", 0, 0, 0], ["C", "2i", 0.0144, 0.5669, 0.2795], ["C", "2i", 0.1237, 0.9571, 0.7086], ["C", "2i", 0.248, 0.5632, 0.273], ["C", "2i", 0.2414, 0.9611, 0.581], ["C", "2i", 0.2889, 0.6404, 0.3908], ["C", "2i", 0.3803, 0.3935, 0.2885], ["C", "2i", 0.3753, 0.0196, 0.8137], ["C", "2i", 0.4358, 0.9973, 0.5678], ["C", "2i", 0.4981, 0.9744, 0.3103], ["P", "2i", 0.315, 0.6735, 0.1038], ["O", "2i", 0.1403, 0.2024, 0.0669], ["O", "2i", 0.2231, 0.8466, 0.1079], ["O", "2i", 0.2473, 0.6123, 0.9861], ["O", "2i", 0.4367, 0.3554, 0.9074]], "relaxed_in": "r²SCAN+rVV10", "starting_structure": "a measured one from the Crystallography Open Database"}, "values": {"gap_slope_with_pressure_meV_per_GPa": -57.9, "gap_slope_with_log_volume_eV": 0.91, "least_direct_gap_slope_with_log_volume_eV": 0.98, "log_moment_slope_with_log_volume": null, "hydrostatic_bulk_modulus_GPa": 15.7}, "ground_state": {"method": "r²SCAN+rVV10", "program": "dft", "energy_above_hull_meV_per_atom": 127, "band_gap_eV": 1.84, "magnetic_order": "ferromagnetic", "kind_of_order_is_decided_in_this_method": false}, "notes_on_the_results": {"notes": ["With 2% less and more volume (steps of 0.02 in ln V), and the shape and atoms relaxed, in the same magnetic order, the pressure changes by +0.35 and −0.28 GPa, which is a bulk modulus of 15.7 GPa. Each 1% of volume changes a by 0.28%, b by 0.46% and c by 0.41%, and the angles too.", "The r²SCAN+rVV10 gap changes by −18 meV when squeezed and by +18 meV when stretched, so dE/d ln V is 0.91 eV and dE/dP is −57.9 meV per GPa.", "The least direct gap changes by −20 meV when squeezed and by +19 meV when stretched, so its dE/d ln V is 0.98 eV and its dE/dP is −62.2 meV per GPa.", "The moments are too weak for a slope, at 0.018 μB per atom. From the squeezed cell to the stretched one, the integral of the spin density's size is 0.018, 0.018 and 0.018 μB per atom.", "A slope of under 1 eV in the volume is within the method's error, so even its sign is unsure.", "The remaining notes are on the crystal's structure and ground state.", "Its volume ends 5% smaller than in the measured structure from which it began. The calculation leaves out thermal and zero-point expansion.", "The magnetic order is undecided, since the lowest states are too close to rank with confidence."]}, "run_times": {"this_property": ["r²SCAN+rVV10 relaxation in a fixed cell, 11 runs (63 atoms, 72 k-points, spin-polarised): from 51 s (1 step) to 2.9 min (10 steps) on 16 vCPUs (AMD EPYC), summing to 24 min.", "r²SCAN+rVV10 single point with band energies, 3 runs (63 atoms, 72 k-points, bands at 40 k-points, spin-polarised): 51 to 56 s each on 16 vCPUs (AMD EPYC), summing to 2.7 min.", "Together these used 7.1 vCPU-hours."]}}